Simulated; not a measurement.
{"formula": "TiIrAu", "space_group": "C2/m", "property": "Bader charges", "method": {"name": "r²SCAN, with Bader's analysis of the density", "program": "our DFT code", "known_error": "In our tests on over 100 crystals, our DFT code's and VASP's mean charges of an element differed by 0.01 e in the median, and by about 0.3 e at most, in perchlorates, where our DFT code's match a calculation with all the electrons."}, "notes": ["A Bader charge is not an oxidation state: in a salt it's usually smaller, and in an alloy it also counts how the atoms share the space.", "Our own script averages the atoms' charges, and gives any maximum of the density on a bond between two like atoms of a non-metal or metalloid to those atoms.", "Electrons between the atoms, as in an electride, count as an atom's unless the density has a maximum there.", "The values leave out spin–orbit coupling."], "values": {"mean_charges_e": {"Ti": 1.57, "Ir": -0.86, "Au": -0.72}, "mean_basin_volumes_Å3": {"Ti": 9.2, "Ir": 18.4, "Au": 19.9}}, "structure": {"cell": {"a": 9.579, "b": 2.95, "c": 7.245, "beta": 111.87}, "sites": [["Ti", "4i", 0.0126, 0, 0.2412], ["Ir", "4i", 0.351, 0, 0.9563], ["Au", "4i", 0.3377, 0, 0.4075]], "relaxed_in": "r²SCAN", "starting_structure": "a calculated one from the Alexandria database"}, "ground_state": {"method": "r²SCAN", "program": "our DFT code", "energy_above_hull_meV_per_atom": 83, "magnetic_order": "none"}, "run_times": {"this_property": ["Our DFT code, r²SCAN single point with Bader charges (6 atoms, 960 k-points): 51 s on 4 vCPUs (Intel Xeon)."]}}